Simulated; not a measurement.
{"formula": "CoGaAlS4", "space_group": "P4_122", "property": "magnetic ordering temperature, exchange couplings and magnons", "method": {"name": "r²SCAN linear response, with a classical Monte Carlo", "program": "The DFT code and UppASD 6.0.2"}, "notes": ["The spins are turned slightly, with all the electrons free to relax, and the energy is mapped on E = −Σ J e·e over pairs of unit vectors, so a positive J favours parallel spins.", "The magnons are from linear spin-wave theory without anisotropy.", "The Curie–Weiss temperature is much rougher than an ordering temperature, and can have the wrong sign where couplings compete.", "A coupling's neighbours are the number of such pairs that an atom of its first site has, on average.", "With the same couplings, quantum spins S would have mean-field and Curie–Weiss temperatures (S + 1)/S times as large as these classical ones.", "The remaining notes are on the crystal's structure and ground state.", "r²SCAN can choose the wrong magnetic order, or give one to a crystal that really has none."], "caution": "The crystal's structure or ground state is in some doubt; see the notes after the results.", "structure": {"cell": {"a": 7.082, "c": 9.965}, "sites": [["Co", "4a", 0, 0.2443, 0], ["Ga", "4c", 0.2531, 0.2531, 0.375], ["Al", "4b", 0.5, 0.244, 0], ["S", "8d", 0.0138, 0.2531, 0.7565], ["S", "8d", 0.2529, 0.479, 0.9909]], "relaxed_in": "r²SCAN", "starting_structure": "a calculated one from the Open Quantum Materials Database"}, "values": {"neel_temperature_K": 64, "mean_field_temperature_K": 94, "curie_weiss_temperature_K": -103, "model_keeps_the_order": true, "magnon_bandwidth_meV": 17, "fastest_magnon_speed_km_per_s": 8.8, "slowest_magnon_speed_km_per_s": 5.0, "mean_spins_with_what_they_induce_μB": {"Co": 2.94}, "chief_couplings": [{"pair": "Co–Co", "distance_Å": 3.49, "neighbours": 2, "spins": "opposed", "J_meV": -6.62}, {"pair": "Co–Co", "distance_Å": 6.15, "neighbours": 4, "spins": "parallel", "J_meV": -0.42}, {"pair": "Co–Co", "distance_Å": 6.15, "neighbours": 2, "spins": "opposed", "J_meV": 0.15}, {"pair": "Co–Co", "distance_Å": 7.08, "neighbours": 4, "spins": "opposed", "J_meV": -2.95}, {"pair": "Co–Co", "distance_Å": 7.97, "neighbours": 2, "spins": "opposed", "J_meV": -0.3}]}, "ground_state": {"method": "r²SCAN", "program": "dft", "energy_above_hull_meV_per_atom": 45, "magnetic_order": "antiferromagnetic"}, "notes_on_the_results": {"notes": ["In this calculation it is an insulator.", "All of one atom's couplings add up to: Co +24.2 meV. In such a sum each counts as positive where it favours this order. The model fades them out between 7 and 14 Å, and each sum is of the faded ones, though the chief couplings are given whole. In the model, parallel spins lie 25 meV per spin above this order, with the structure held.", "In the model this order is stable against every small turn, so no spiral, canting or other order lies lower.", "The response is on a k-mesh of 27 points, with a smearing of 0.05 eV.", "The remaining notes are on the crystal's structure and ground state.", "Without a U, the gap in r²SCAN of a compound with moments on an open d shell can be several times too narrow."]}, "run_times": {"this_property": ["r²SCAN single point (56 atoms, 3×3×3 k-mesh, spin-polarised, light settings): 20 s on 16 vCPUs (AMD EPYC).", "r²SCAN single point with exchange couplings (56 atoms, 3×3×3 k-mesh, spin-polarised): 19 min on 16 vCPUs (Intel Xeon).", "UppASD, classical Heisenberg Monte Carlo temperature scan with the model's ground state and spin waves (8 spins and 360 couplings per cell, supercells of some thousands of spins): 1.7 min on 2 vCPUs (AMD EPYC).", "Together these used 5.2 vCPU-hours."]}}